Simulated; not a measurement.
{"material": "amorphous Al₀.₇Ba₀.₃O₁.₃₅ on 4H-SiC", "family": "amorphous insulators on GaN and silicon carbide", "design": {"channel": "4H-SiC", "host": "Al", "guest": "Ba", "share": 0.3, "nitrogen": 0}, "what": "one periodic stack of amorphous Al₀.₇Ba₀.₃O₁.₃₅ and 4H-SiC(0001), with two interfaces", "formula": "Al30Ba13C120H24O70Si120", "method": "Quenched from the melt with the learned potential PET-MAD, and partly relaxed in r²SCAN with the channel's inner planes held. The barriers use this stack's line-up, HSE06 edges for the channel, and dielectric-dependent PBE0 edges for the vibrating glass. The channel is two mirrored halves, whose backs are capped with hydrogen and face each other across a gap.", "check_against_measurements": {"summary": "Barriers for holes were compared with 18 photoemission values from three groups, mostly of simple oxides on GaN. A change of insulator within one group's values was 0.63 eV off, against 1.03 eV for predicting no change, but among the metal oxides alone it was hardly better than predicting no change. Barriers for electrons failed the same check (1.6 eV off, no better than no change), and oxynitrides, the interface's own dipole and the other properties are unchecked.", "properties": {"barrier for holes": {"bar": "missed, with an error in a change of 0.63 eV, where 0.5 was allowed and predicting no change gives 1.03", "least_change_taken_as_resolved": "0.65 eV"}}, "failed": {"barrier for electrons": "an error in a change of 1.63 eV, against a bar of 0.50 and 1.60 for predicting no change"}}, "known_limit": "Against 12 measured cases on GaN and SiC, ten of this method's conduction edges were within about 0.8 eV, as often high as low. MgO's was about 3 eV too low, and that of an oxide of Al and Ti 1.5 eV too high. So a change in the barrier for electrons between insulators was no better than predicting none.", "caveats": ["By our own rule, a cell is partly crystallised if its cations' strongest Bragg peak is over half a perfect crystal's. Glassy ones have 0.15 to 0.4 of it, and some lie between.", "The hybrid's gaps of these glasses can miss those of real films by about 2 eV either way. Silica's is 9.9 eV against a measured 8.9 (Afanas'ev and Stesmans, 2000), and MgO's barriers on GaN are 2.3 eV for holes and 0.1 for electrons, against a measured 1.2 and 2.8 (Supardan and colleagues, 2019)."], "against_photoemission": "This very pair wasn't compared. In the check's Al₂O₃ on 4H-SiC, the insulator's conduction edge over the channel's valence edge is 0.82 eV below one group's measured value, and the barrier for holes is 0.71 eV above one group's measured value. This design may miss by another amount.", "quench_ps": 13.8, "partly_crystallised": false, "strongest_bragg_peak_of_the_cations": 0.276, "barriers_ev": {"electrons": 0.901, "holes": 2.598}, "r2scan_gap_at_one_k_point_ev": 2.514, "largest_force_left_ev_angstrom": 0.292, "structure_from_learned_potential": {"lattice_angstrom": [[9.228, 5.328, 0.0], [-9.228, 5.328, 0.0], [0.0, 0.0, 47.904]], "sites_fractional": [["Si", 0.0025, 0.5066, 0.5723], ["Si", 0.1671, 0.8381, 0.571], ["Si", 0.999, 0.002, 0.5722], ["Si", 0.1639, 0.3366, 0.5731], ["Si", 0.335, 0.6705, 0.5715], ["Si", 0.3354, 0.1728, 0.5733], ["Si", 0.4981, 0.5035, 0.5693], ["Si", 0.6711, 0.8444, 0.5703], ["Si", 0.5035, 0.0, 0.5755], ["Si", 0.6669, 0.3368, 0.5727], ["Si", 0.8281, 0.6707, 0.574], ["Si", 0.8371, 0.1741, 0.5715], ["C", 0.1686, 0.6714, 0.5581], ["C", 0.3377, 0.0057, 0.5606], ["C", 0.167, 0.1694, 0.56], ["C", 0.331, 0.5018, 0.5587], ["C", 0.5017, 0.8372, 0.559], ["C", 0.5003, 0.3367, 0.5585], ["C", 0.6663, 0.6728, 0.5587], ["C", 0.8366, 0.0065, 0.5579], ["C", 0.6661, 0.1689, 0.5602], ["C", 0.8334, 0.5055, 0.5603], ["C", 0.997, 0.8343, 0.5596], ["C", 0.0014, 0.3401, 0.5587], ["Si", 0.1668, 0.6672, 0.5193], ["Si", 0.3349, 0.0014, 0.5203], ["Si", 0.1667, 0.1671, 0.5201], ["Si", 0.3322, 0.5, 0.5193], ["Si", 0.5001, 0.8344, 0.5195], ["Si", 0.4998, 0.3332, 0.5193], ["Si", 0.6671, 0.6679, 0.5192], ["Si", 0.834, 0.0012, 0.5191], ["Si", 0.6659, 0.1667, 0.5202], ["Si", 0.8334, 0.5012, 0.5202], ["Si", 0.9989, 0.8329, 0.5198], ["Si", 0.0003, 0.3346, 0.5196], ["C", 0.1667, 0.5, 0.5065], ["C", 0.3333, 0.8333, 0.5065], ["C", 0.1667, 1.0, 0.5065], ["C", 0.3333, 0.3333, 0.5065], ["C", 0.5, 0.6667, 0.5065], ["C", 0.5, 0.1667, 0.5065], ["C", 0.6667, 0.5, 0.5065], ["C", 0.8333, 0.8333, 0.5065], ["C", 0.6667, 1.0, 0.5065], ["C", 0.8333, 0.3333, 0.5065], ["C", 0.0, 0.6667, 0.5065], ["C", 0.0, 0.1667, 0.5065], ["Si", 0.1667, 0.5, 0.4669], ["Si", 0.3333, 0.8333, 0.4669], ["Si", 0.1667, 1.0, 0.4669], ["Si", 0.3333, 0.3333, 0.4669], ["Si", 0.5, 0.6667, 0.4669], ["Si", 0.5, 0.1667, 0.4669], ["Si", 0.6667, 0.5, 0.4669], ["Si", 0.8333, 0.8333, 0.4669], ["Si", 0.6667, 1.0, 0.4669], ["Si", 0.8333, 0.3333, 0.4669], ["Si", 0.0, 0.6667, 0.4669], ["Si", 0.0, 0.1667, 0.4669], ["C", 0.1667, 0.6667, 0.4538], ["C", 0.3333, 0.0, 0.4538], ["C", 0.1667, 0.1667, 0.4538], ["C", 0.3333, 0.5, 0.4538], ["C", 0.5, 0.8333, 0.4538], ["C", 0.5, 0.3333, 0.4538], ["C", 0.6667, 0.6667, 0.4538], ["C", 0.8333, 0.0, 0.4538], ["C", 0.6667, 0.1667, 0.4538], ["C", 0.8333, 0.5, 0.4538], ["C", 0.0, 0.8333, 0.4538], ["C", 0.0, 0.3333, 0.4538], ["Si", 0.1667, 0.6667, 0.4144], ["Si", 0.3333, 0.0, 0.4144], ["Si", 0.1667, 0.1667, 0.4144], ["Si", 0.3333, 0.5, 0.4144], ["Si", 0.5, 0.8333, 0.4144], ["Si", 0.5, 0.3333, 0.4144], ["Si", 0.6667, 0.6667, 0.4144], ["Si", 0.8333, 0.0, 0.4144], ["Si", 0.6667, 0.1667, 0.4144], ["Si", 0.8333, 0.5, 0.4144], ["Si", 0.0, 0.8333, 0.4144], ["Si", 0.0, 0.3333, 0.4144], ["C", 1.0, 0.5, 0.4014], ["C", 0.1667, 0.8333, 0.4014], ["C", 0.0, 0.0, 0.4014], ["C", 0.1667, 0.3333, 0.4014], ["C", 0.3333, 0.6667, 0.4014], ["C", 0.3333, 0.1667, 0.4014], ["C", 0.5, 0.5, 0.4014], ["C", 0.6667, 0.8333, 0.4014], ["C", 0.5, 1.0, 0.4014], ["C", 0.6667, 0.3333, 0.4014], ["C", 0.8333, 0.6667, 0.4014], ["C", 0.8333, 0.1667, 0.4014], ["Si", 1.0, 0.5, 0.3618], ["Si", 0.1667, 0.8333, 0.3618], ["Si", 0.0, 0.0, 0.3618], ["Si", 0.1667, 0.3333, 0.3618], ["Si", 0.3333, 0.6667, 0.3618], ["Si", 0.3333, 0.1667, 0.3618], ["Si", 0.5, 0.5, 0.3618], ["Si", 0.6667, 0.8333, 0.3618], ["Si", 0.5, 1.0, 0.3618], ["Si", 0.6667, 0.3333, 0.3618], ["Si", 0.8333, 0.6667, 0.3618], ["Si", 0.8333, 0.1667, 0.3618], ["C", 0.1667, 0.6667, 0.3487], ["C", 0.3333, 0.0, 0.3487], ["C", 0.1667, 0.1667, 0.3487], ["C", 0.3333, 0.5, 0.3487], ["C", 0.5, 0.8333, 0.3487], ["C", 0.5, 0.3333, 0.3487], ["C", 0.6667, 0.6667, 0.3487], ["C", 0.8333, 0.0, 0.3487], ["C", 0.6667, 0.1667, 0.3487], ["C", 0.8333, 0.5, 0.3487], ["C", 0.0, 0.8333, 0.3487], ["C", 0.0, 0.3333, 0.3487], ["H", 0.1667, 0.6667, 0.3263], ["H", 0.3333, 0.0, 0.3263], ["H", 0.1667, 0.1667, 0.3263], ["H", 0.3333, 0.5, 0.3263], ["H", 0.5, 0.8333, 0.3263], ["H", 0.5, 0.3333, 0.3263], ["H", 0.6667, 0.6667, 0.3263], ["H", 0.8333, 0.0, 0.3263], ["H", 0.6667, 0.1667, 0.3263], ["H", 0.8333, 0.5, 0.3263], ["H", 0.0, 0.8333, 0.3263], ["H", 0.0, 0.3333, 0.3263], ["Si", 0.9986, 0.5012, 0.001], ["Si", 0.1636, 0.8413, 0.998], ["Si", 0.9931, 0.9969, 0.0003], ["Si", 0.1662, 0.33, 0.9992], ["Si", 0.3293, 0.6643, 0.0002], ["Si", 0.3377, 0.1687, 0.9999], ["Si", 0.4993, 0.5054, 0.9987], ["Si", 0.6627, 0.8328, 0.0002], ["Si", 0.4992, 0.9971, 0.9989], ["Si", 0.6675, 0.3391, 0.9997], ["Si", 0.8304, 0.6649, 0.0024], ["Si", 0.8342, 0.1665, 0.9996], ["C", 0.1652, 0.6723, 0.0118], ["C", 0.3329, 0.9995, 0.0124], ["C", 0.1651, 0.1628, 0.0123], ["C", 0.3311, 0.4985, 0.013], ["C", 0.4969, 0.8312, 0.0133], ["C", 0.5002, 0.3382, 0.0125], ["C", 0.6648, 0.6677, 0.0134], ["C", 0.8301, 0.0, 0.0135], ["C", 0.6661, 0.1682, 0.0116], ["C", 0.8329, 0.5002, 0.0146], ["C", 0.9983, 0.834, 0.0133], ["C", 0.0003, 0.3337, 0.0127], ["Si", 0.1667, 0.6685, 0.0521], ["Si", 0.3329, 0.9993, 0.0522], ["Si", 0.1664, 0.166, 0.0522], ["Si", 0.3331, 0.4995, 0.0523], ["Si", 0.4995, 0.833, 0.0525], ["Si", 0.5, 0.3346, 0.0522], ["Si", 0.6657, 0.6666, 0.0527], ["Si", 0.8327, 0.0001, 0.0527], ["Si", 0.6666, 0.1669, 0.0519], ["Si", 0.833, 0.4996, 0.0532], ["Si", 0.0005, 0.8338, 0.0527], ["Si", 0.0, 0.3332, 0.0523], ["C", 0.1667, 0.5, 0.0656], ["C", 0.3333, 0.8333, 0.0656], ["C", 0.1667, 1.0, 0.0656], ["C", 0.3333, 0.3333, 0.0656], ["C", 0.5, 0.6667, 0.0656], ["C", 0.5, 0.1667, 0.0656], ["C", 0.6667, 0.5, 0.0656], ["C", 0.8333, 0.8333, 0.0656], ["C", 0.6667, 1.0, 0.0656], ["C", 0.8333, 0.3333, 0.0656], ["C", 0.0, 0.6667, 0.0656], ["C", 0.0, 0.1667, 0.0656], ["Si", 0.1667, 0.5, 0.1051], ["Si", 0.3333, 0.8333, 0.1051], ["Si", 0.1667, 1.0, 0.1051], ["Si", 0.3333, 0.3333, 0.1051], ["Si", 0.5, 0.6667, 0.1051], ["Si", 0.5, 0.1667, 0.1051], ["Si", 0.6667, 0.5, 0.1051], ["Si", 0.8333, 0.8333, 0.1051], ["Si", 0.6667, 1.0, 0.1051], ["Si", 0.8333, 0.3333, 0.1051], ["Si", 0.0, 0.6667, 0.1051], ["Si", 0.0, 0.1667, 0.1051], ["C", 0.1667, 0.6667, 0.1183], ["C", 0.3333, 0.0, 0.1183], ["C", 0.1667, 0.1667, 0.1183], ["C", 0.3333, 0.5, 0.1183], ["C", 0.5, 0.8333, 0.1183], ["C", 0.5, 0.3333, 0.1183], ["C", 0.6667, 0.6667, 0.1183], ["C", 0.8333, 0.0, 0.1183], ["C", 0.6667, 0.1667, 0.1183], ["C", 0.8333, 0.5, 0.1183], ["C", 0.0, 0.8333, 0.1183], ["C", 0.0, 0.3333, 0.1183], ["Si", 0.1667, 0.6667, 0.1577], ["Si", 0.3333, 0.0, 0.1577], ["Si", 0.1667, 0.1667, 0.1577], ["Si", 0.3333, 0.5, 0.1577], ["Si", 0.5, 0.8333, 0.1577], ["Si", 0.5, 0.3333, 0.1577], ["Si", 0.6667, 0.6667, 0.1577], ["Si", 0.8333, 0.0, 0.1577], ["Si", 0.6667, 0.1667, 0.1577], ["Si", 0.8333, 0.5, 0.1577], ["Si", 0.0, 0.8333, 0.1577], ["Si", 0.0, 0.3333, 0.1577], ["C", 1.0, 0.5, 0.1707], ["C", 0.1667, 0.8333, 0.1707], ["C", 0.0, 0.0, 0.1707], ["C", 0.1667, 0.3333, 0.1707], ["C", 0.3333, 0.6667, 0.1707], ["C", 0.3333, 0.1667, 0.1707], ["C", 0.5, 0.5, 0.1707], ["C", 0.6667, 0.8333, 0.1707], ["C", 0.5, 1.0, 0.1707], ["C", 0.6667, 0.3333, 0.1707], ["C", 0.8333, 0.6667, 0.1707], ["C", 0.8333, 0.1667, 0.1707], ["Si", 1.0, 0.5, 0.2102], ["Si", 0.1667, 0.8333, 0.2102], ["Si", 0.0, 0.0, 0.2102], ["Si", 0.1667, 0.3333, 0.2102], ["Si", 0.3333, 0.6667, 0.2102], ["Si", 0.3333, 0.1667, 0.2102], ["Si", 0.5, 0.5, 0.2102], ["Si", 0.6667, 0.8333, 0.2102], ["Si", 0.5, 1.0, 0.2102], ["Si", 0.6667, 0.3333, 0.2102], ["Si", 0.8333, 0.6667, 0.2102], ["Si", 0.8333, 0.1667, 0.2102], ["C", 0.1667, 0.6667, 0.2234], ["C", 0.3333, 0.0, 0.2234], ["C", 0.1667, 0.1667, 0.2234], ["C", 0.3333, 0.5, 0.2234], ["C", 0.5, 0.8333, 0.2234], ["C", 0.5, 0.3333, 0.2234], ["C", 0.6667, 0.6667, 0.2234], ["C", 0.8333, 0.0, 0.2234], ["C", 0.6667, 0.1667, 0.2234], ["C", 0.8333, 0.5, 0.2234], ["C", 0.0, 0.8333, 0.2234], ["C", 0.0, 0.3333, 0.2234], ["H", 0.1667, 0.6667, 0.2457], ["H", 0.3333, 0.0, 0.2457], ["H", 0.1667, 0.1667, 0.2457], ["H", 0.3333, 0.5, 0.2457], ["H", 0.5, 0.8333, 0.2457], ["H", 0.5, 0.3333, 0.2457], ["H", 0.6667, 0.6667, 0.2457], ["H", 0.8333, 0.0, 0.2457], ["H", 0.6667, 0.1667, 0.2457], ["H", 0.8333, 0.5, 0.2457], ["H", 0.0, 0.8333, 0.2457], ["H", 0.0, 0.3333, 0.2457], ["O", 0.8488, 0.1699, 0.605], ["O", 0.5672, 0.4294, 0.6525], ["O", 0.5029, 0.9101, 0.7807], ["O", 0.459, 0.9104, 0.6675], ["O", 0.6842, 0.3693, 0.9662], ["O", 0.293, 0.1847, 0.8178], ["Ba", 0.8733, 0.5533, 0.6512], ["Al", 0.2756, 0.0329, 0.9409], ["O", 0.3406, 0.8557, 0.8324], ["Al", 0.8662, 0.0404, 0.6238], ["O", 0.7318, 0.4542, 0.6964], ["O", 0.8355, 0.6596, 0.9681], ["Al", 0.1756, 0.2807, 0.9307], ["O", 0.5222, 0.384, 0.8705], ["O", 0.3225, 0.6516, 0.9663], ["O", 0.4362, 0.2035, 0.7661], ["O", 0.3279, 0.447, 0.8337], ["Al", 0.4313, 0.6158, 0.9432], ["O", 0.8093, 0.2251, 0.6999], ["Al", 0.0559, 0.7474, 0.7129], ["Ba", 0.1433, 0.5862, 0.9241], ["O", 0.5924, 0.6555, 0.8475], ["O", 0.5057, 0.5078, 0.6044], ["Al", 0.8456, 0.5054, 0.9482], ["Ba", 0.8981, 0.0904, 0.8688], ["Al", 0.1345, 0.324, 0.6421], ["O", 0.3867, 0.9989, 0.9174], ["Ba", 0.8865, 0.2708, 0.7911], ["O", 0.6867, 0.8549, 0.6059], ["O", 0.8683, 0.8676, 0.8437], ["Al", 0.8777, 0.1866, 0.6701], ["O", 0.9623, 0.9696, 0.966], ["O", 0.4568, 0.7611, 0.9195], ["Ba", 0.1992, 0.1467, 0.739], ["O", 0.1671, 0.7119, 0.6527], ["O", 0.3506, 0.195, 0.6078], ["O", 0.7398, 0.0283, 0.6513], ["O", 0.5884, 0.5071, 0.7468], ["O", 0.9849, 0.9943, 0.6064], ["Ba", 0.1573, 0.9809, 0.648], ["Ba", 0.3493, 0.0867, 0.8618], ["Al", 0.5063, 0.3508, 0.6205], ["O", 0.5039, 0.5271, 0.9644], ["O", 0.8227, 0.3725, 0.922], ["O", 0.8543, 0.8681, 0.9209], ["Ba", 0.5124, 0.3488, 0.923], ["O", 0.9968, 0.7967, 0.6835], ["Al", 0.826, 0.389, 0.7148], ["O", 0.252, 0.8331, 0.7104], ["O", 0.6587, 0.8342, 0.966], ["O", 0.0092, 0.254, 0.9165], ["O", 0.5114, 0.98, 0.6091], ["O", 0.3198, 0.4616, 0.9207], ["Al", 0.2061, 0.4597, 0.7598], ["Al", 0.511, 0.9665, 0.8168], ["O", 0.154, 0.3843, 0.7254], ["Al", 0.2932, 0.7749, 0.6793], ["Al", 0.1229, 0.4723, 0.6977], ["O", 0.9894, 0.5035, 0.967], ["Al", 0.5491, 0.7823, 0.7701], ["O", 0.02, 0.5275, 0.6063], ["Ba", 0.5521, 0.0141, 0.7191], ["O", 0.9425, 0.6629, 0.9239], ["O", 0.1586, 0.3397, 0.6066], ["O", 0.6417, 0.9422, 0.8356], ["O", 0.4577, 0.2606, 0.711], ["Al", 0.5222, 0.6114, 0.7313], ["O", 0.1653, 0.8307, 0.6049], ["Ba", 0.7976, 0.6746, 0.8792], ["O", 0.7074, 0.0415, 0.9218], ["Ba", 0.7983, 0.6366, 0.7785], ["O", 0.0285, 0.2332, 0.828], ["O", 0.5431, 0.1444, 0.8178], ["O", 0.4957, 0.986, 0.9654], ["Ba", 0.2133, 0.7796, 0.7784], ["O", 0.329, 0.6744, 0.6056], ["Al", 0.4153, 0.5678, 0.6689], ["O", 0.5094, 0.548, 0.6972], ["O", 0.1837, 0.3065, 0.7782], ["O", 0.5784, 0.4264, 0.8106], ["O", 0.8422, 0.1498, 0.9652], ["O", 0.0025, 0.1394, 0.6519], ["Al", 0.5562, 0.4113, 0.6887], ["O", 0.1484, 0.8691, 0.9618], ["Al", 0.8025, 0.9634, 0.9452], ["Al", 0.8446, 0.2275, 0.9313], ["O", 0.1637, 0.3174, 0.9659], ["O", 0.2987, 0.3936, 0.6578], ["O", 0.2181, 0.1407, 0.9207], ["O", 0.0079, 0.5418, 0.7097], ["O", 0.5419, 0.7132, 0.6469], ["Al", 0.4667, 0.2416, 0.802], ["O", 0.2983, 0.615, 0.6872], ["O", 0.0243, 0.7887, 0.7466], ["O", 0.6136, 0.8028, 0.7354], ["O", 0.6728, 0.7763, 0.7927], ["O", 0.7292, 0.3333, 0.7466], ["Al", 0.5608, 0.3311, 0.7427], ["O", 0.3574, 0.168, 0.9663], ["O", 0.0914, 0.5126, 0.7753], ["O", 0.3915, 0.607, 0.758], ["O", 0.0293, 0.3752, 0.6655], ["Al", 0.7016, 0.8173, 0.8283], ["Al", 0.1801, 0.6834, 0.618], ["Al", 0.2033, 0.2907, 0.8151], ["O", 0.7966, 0.6735, 0.6085], ["Al", 0.947, 0.8085, 0.9449], ["O", 0.6551, 0.3436, 0.6065], ["Al", 0.5002, 0.4642, 0.8399], ["Al", 0.5583, 0.9057, 0.6386], ["Ba", 0.3785, 0.6748, 0.8618], ["Al", 0.5115, 0.9419, 0.9309], ["Al", 0.6357, 0.677, 0.6202]]}, "structure_after_r2scan": {"lattice_angstrom": [[9.228, 5.328, 0.0], [-9.228, 5.328, 0.0], [0.0, 0.0, 47.904]], "sites_fractional": [["Si", 0.0014, 0.5025, 0.5721], ["Si", 0.1675, 0.8344, 0.5714], ["Si", 0.9987, 0.9978, 0.5719], ["Si", 0.1635, 0.3332, 0.5732], ["Si", 0.336, 0.668, 0.5714], ["Si", 0.334, 0.1683, 0.5729], ["Si", 0.498, 0.4973, 0.5703], ["Si", 0.667, 0.8397, 0.5706], ["Si", 0.5035, 0.001, 0.5742], ["Si", 0.667, 0.3344, 0.5723], ["Si", 0.8302, 0.6679, 0.5737], ["Si", 0.8363, 0.1701, 0.5715], ["C", 0.1686, 0.6681, 0.5583], ["C", 0.3359, 0.0022, 0.5602], ["C", 0.166, 0.1665, 0.5599], ["C", 0.3322, 0.4989, 0.5593], ["C", 0.5007, 0.8355, 0.5587], ["C", 0.4996, 0.3329, 0.5583], ["C", 0.6653, 0.6692, 0.5594], ["C", 0.8343, 0.0013, 0.5583], ["C", 0.6674, 0.1678, 0.5596], ["C", 0.8336, 0.5029, 0.56], ["C", 0.9985, 0.8317, 0.5595], ["C", 0.0008, 0.3365, 0.5588], ["Si", 0.1669, 0.6667, 0.5194], ["Si", 0.3344, 0.0007, 0.5202], ["Si", 0.1666, 0.1666, 0.5201], ["Si", 0.3326, 0.4994, 0.5196], ["Si", 0.5001, 0.834, 0.5194], ["Si", 0.4995, 0.3326, 0.5193], ["Si", 0.6666, 0.6672, 0.5195], ["Si", 0.8334, 0.0002, 0.5192], ["Si", 0.6665, 0.1667, 0.52], ["Si", 0.8336, 0.5008, 0.5201], ["Si", 0.9994, 0.8324, 0.5198], ["Si", 0.0002, 0.3341, 0.5196], ["C", 0.1667, 0.5, 0.5065], ["C", 0.3333, 0.8333, 0.5065], ["C", 0.1667, 1.0, 0.5065], ["C", 0.3333, 0.3333, 0.5065], ["C", 0.5, 0.6667, 0.5065], ["C", 0.5, 0.1667, 0.5065], ["C", 0.6667, 0.5, 0.5065], ["C", 0.8333, 0.8333, 0.5065], ["C", 0.6667, 1.0, 0.5065], ["C", 0.8333, 0.3333, 0.5065], ["C", 0.0, 0.6667, 0.5065], ["C", 0.0, 0.1667, 0.5065], ["Si", 0.1667, 0.5, 0.4669], ["Si", 0.3333, 0.8333, 0.4669], ["Si", 0.1667, 1.0, 0.4669], ["Si", 0.3333, 0.3333, 0.4669], ["Si", 0.5, 0.6667, 0.4669], ["Si", 0.5, 0.1667, 0.4669], ["Si", 0.6667, 0.5, 0.4669], ["Si", 0.8333, 0.8333, 0.4669], ["Si", 0.6667, 1.0, 0.4669], ["Si", 0.8333, 0.3333, 0.4669], ["Si", 0.0, 0.6667, 0.4669], ["Si", 0.0, 0.1667, 0.4669], ["C", 0.1667, 0.6667, 0.4538], ["C", 0.3333, 0.0, 0.4538], ["C", 0.1667, 0.1667, 0.4538], ["C", 0.3333, 0.5, 0.4538], ["C", 0.5, 0.8333, 0.4538], ["C", 0.5, 0.3333, 0.4538], ["C", 0.6667, 0.6667, 0.4538], ["C", 0.8333, 0.0, 0.4538], ["C", 0.6667, 0.1667, 0.4538], ["C", 0.8333, 0.5, 0.4538], ["C", 0.0, 0.8333, 0.4538], ["C", 0.0, 0.3333, 0.4538], ["Si", 0.1667, 0.6667, 0.4144], ["Si", 0.3333, 0.0, 0.4144], ["Si", 0.1667, 0.1667, 0.4144], ["Si", 0.3333, 0.5, 0.4144], ["Si", 0.5, 0.8333, 0.4144], ["Si", 0.5, 0.3333, 0.4144], ["Si", 0.6667, 0.6667, 0.4144], ["Si", 0.8333, 0.0, 0.4144], ["Si", 0.6667, 0.1667, 0.4144], ["Si", 0.8333, 0.5, 0.4144], ["Si", 0.0, 0.8333, 0.4144], ["Si", 0.0, 0.3333, 0.4144], ["C", 1.0, 0.5, 0.4014], ["C", 0.1667, 0.8333, 0.4014], ["C", 0.0, 0.0, 0.4014], ["C", 0.1667, 0.3333, 0.4014], ["C", 0.3333, 0.6667, 0.4014], ["C", 0.3333, 0.1667, 0.4014], ["C", 0.5, 0.5, 0.4014], ["C", 0.6667, 0.8333, 0.4014], ["C", 0.5, 1.0, 0.4014], ["C", 0.6667, 0.3333, 0.4014], ["C", 0.8333, 0.6667, 0.4014], ["C", 0.8333, 0.1667, 0.4014], ["Si", 1.0, 0.5, 0.3618], ["Si", 0.1667, 0.8333, 0.3618], ["Si", 0.0, 0.0, 0.3618], ["Si", 0.1667, 0.3333, 0.3618], ["Si", 0.3333, 0.6667, 0.3618], ["Si", 0.3333, 0.1667, 0.3618], ["Si", 0.5, 0.5, 0.3618], ["Si", 0.6667, 0.8333, 0.3618], ["Si", 0.5, 1.0, 0.3618], ["Si", 0.6667, 0.3333, 0.3618], ["Si", 0.8333, 0.6667, 0.3618], ["Si", 0.8333, 0.1667, 0.3618], ["C", 0.1667, 0.6667, 0.3487], ["C", 0.3333, 0.0, 0.3487], ["C", 0.1667, 0.1667, 0.3487], ["C", 0.3333, 0.5, 0.3487], ["C", 0.5, 0.8333, 0.3487], ["C", 0.5, 0.3333, 0.3487], ["C", 0.6667, 0.6667, 0.3487], ["C", 0.8333, 0.0, 0.3487], ["C", 0.6667, 0.1667, 0.3487], ["C", 0.8333, 0.5, 0.3487], ["C", 0.0, 0.8333, 0.3487], ["C", 0.0, 0.3333, 0.3487], ["H", 0.1667, 0.6667, 0.3263], ["H", 0.3333, 0.0, 0.3263], ["H", 0.1667, 0.1667, 0.3263], ["H", 0.3333, 0.5, 0.3263], ["H", 0.5, 0.8333, 0.3263], ["H", 0.5, 0.3333, 0.3263], ["H", 0.6667, 0.6667, 0.3263], ["H", 0.8333, 0.0, 0.3263], ["H", 0.6667, 0.1667, 0.3263], ["H", 0.8333, 0.5, 0.3263], ["H", 0.0, 0.8333, 0.3263], ["H", 0.0, 0.3333, 0.3263], ["Si", 0.9999, 0.5007, 0.0008], ["Si", 0.1636, 0.839, 0.9987], ["Si", 0.9936, 0.9958, 0.0004], ["Si", 0.1664, 0.3291, 0.999], ["Si", 0.3302, 0.6633, 0.0007], ["Si", 0.3377, 0.167, 0.0001], ["Si", 0.4995, 0.504, 0.999], ["Si", 0.6637, 0.833, 0.0003], ["Si", 0.4993, 0.9961, 0.9993], ["Si", 0.668, 0.3376, 0.9997], ["Si", 0.8302, 0.6637, 0.0023], ["Si", 0.8345, 0.1661, 0.9993], ["C", 0.1658, 0.6709, 0.012], ["C", 0.3331, 0.9984, 0.0127], ["C", 0.1656, 0.1622, 0.0122], ["C", 0.3311, 0.4972, 0.0131], ["C", 0.4974, 0.8305, 0.0134], ["C", 0.5007, 0.3369, 0.0124], ["C", 0.6653, 0.6672, 0.0133], ["C", 0.8311, 0.0002, 0.0135], ["C", 0.6665, 0.1672, 0.0116], ["C", 0.8335, 0.4994, 0.0144], ["C", 0.998, 0.8325, 0.0134], ["C", 0.0007, 0.3332, 0.0124], ["Si", 0.1667, 0.6683, 0.0522], ["Si", 0.3328, 0.9989, 0.0523], ["Si", 0.1664, 0.1657, 0.0521], ["Si", 0.333, 0.4991, 0.0523], ["Si", 0.4996, 0.8328, 0.0525], ["Si", 0.5001, 0.3344, 0.0522], ["Si", 0.6658, 0.6665, 0.0526], ["Si", 0.8328, 0.0001, 0.0526], ["Si", 0.6668, 0.1668, 0.0519], ["Si", 0.8332, 0.4994, 0.0531], ["Si", 0.0003, 0.8334, 0.0528], ["Si", 0.0, 0.333, 0.0522], ["C", 0.1667, 0.5, 0.0656], ["C", 0.3333, 0.8333, 0.0656], ["C", 0.1667, 1.0, 0.0656], ["C", 0.3333, 0.3333, 0.0656], ["C", 0.5, 0.6667, 0.0656], ["C", 0.5, 0.1667, 0.0656], ["C", 0.6667, 0.5, 0.0656], ["C", 0.8333, 0.8333, 0.0656], ["C", 0.6667, 1.0, 0.0656], ["C", 0.8333, 0.3333, 0.0656], ["C", 0.0, 0.6667, 0.0656], ["C", 0.0, 0.1667, 0.0656], ["Si", 0.1667, 0.5, 0.1051], ["Si", 0.3333, 0.8333, 0.1051], ["Si", 0.1667, 1.0, 0.1051], ["Si", 0.3333, 0.3333, 0.1051], ["Si", 0.5, 0.6667, 0.1051], ["Si", 0.5, 0.1667, 0.1051], ["Si", 0.6667, 0.5, 0.1051], ["Si", 0.8333, 0.8333, 0.1051], ["Si", 0.6667, 1.0, 0.1051], ["Si", 0.8333, 0.3333, 0.1051], ["Si", 0.0, 0.6667, 0.1051], ["Si", 0.0, 0.1667, 0.1051], ["C", 0.1667, 0.6667, 0.1183], ["C", 0.3333, 0.0, 0.1183], ["C", 0.1667, 0.1667, 0.1183], ["C", 0.3333, 0.5, 0.1183], ["C", 0.5, 0.8333, 0.1183], ["C", 0.5, 0.3333, 0.1183], ["C", 0.6667, 0.6667, 0.1183], ["C", 0.8333, 0.0, 0.1183], ["C", 0.6667, 0.1667, 0.1183], ["C", 0.8333, 0.5, 0.1183], ["C", 0.0, 0.8333, 0.1183], ["C", 0.0, 0.3333, 0.1183], ["Si", 0.1667, 0.6667, 0.1577], ["Si", 0.3333, 0.0, 0.1577], ["Si", 0.1667, 0.1667, 0.1577], ["Si", 0.3333, 0.5, 0.1577], ["Si", 0.5, 0.8333, 0.1577], ["Si", 0.5, 0.3333, 0.1577], ["Si", 0.6667, 0.6667, 0.1577], ["Si", 0.8333, 0.0, 0.1577], ["Si", 0.6667, 0.1667, 0.1577], ["Si", 0.8333, 0.5, 0.1577], ["Si", 0.0, 0.8333, 0.1577], ["Si", 0.0, 0.3333, 0.1577], ["C", 1.0, 0.5, 0.1707], ["C", 0.1667, 0.8333, 0.1707], ["C", 0.0, 0.0, 0.1707], ["C", 0.1667, 0.3333, 0.1707], ["C", 0.3333, 0.6667, 0.1707], ["C", 0.3333, 0.1667, 0.1707], ["C", 0.5, 0.5, 0.1707], ["C", 0.6667, 0.8333, 0.1707], ["C", 0.5, 1.0, 0.1707], ["C", 0.6667, 0.3333, 0.1707], ["C", 0.8333, 0.6667, 0.1707], ["C", 0.8333, 0.1667, 0.1707], ["Si", 1.0, 0.5, 0.2102], ["Si", 0.1667, 0.8333, 0.2102], ["Si", 0.0, 0.0, 0.2102], ["Si", 0.1667, 0.3333, 0.2102], ["Si", 0.3333, 0.6667, 0.2102], ["Si", 0.3333, 0.1667, 0.2102], ["Si", 0.5, 0.5, 0.2102], ["Si", 0.6667, 0.8333, 0.2102], ["Si", 0.5, 1.0, 0.2102], ["Si", 0.6667, 0.3333, 0.2102], ["Si", 0.8333, 0.6667, 0.2102], ["Si", 0.8333, 0.1667, 0.2102], ["C", 0.1667, 0.6667, 0.2234], ["C", 0.3333, 0.0, 0.2234], ["C", 0.1667, 0.1667, 0.2234], ["C", 0.3333, 0.5, 0.2234], ["C", 0.5, 0.8333, 0.2234], ["C", 0.5, 0.3333, 0.2234], ["C", 0.6667, 0.6667, 0.2234], ["C", 0.8333, 0.0, 0.2234], ["C", 0.6667, 0.1667, 0.2234], ["C", 0.8333, 0.5, 0.2234], ["C", 0.0, 0.8333, 0.2234], ["C", 0.0, 0.3333, 0.2234], ["H", 0.1667, 0.6667, 0.2457], ["H", 0.3333, 0.0, 0.2457], ["H", 0.1667, 0.1667, 0.2457], ["H", 0.3333, 0.5, 0.2457], ["H", 0.5, 0.8333, 0.2457], ["H", 0.5, 0.3333, 0.2457], ["H", 0.6667, 0.6667, 0.2457], ["H", 0.8333, 0.0, 0.2457], ["H", 0.6667, 0.1667, 0.2457], ["H", 0.8333, 0.5, 0.2457], ["H", 0.0, 0.8333, 0.2457], ["H", 0.0, 0.3333, 0.2457], ["O", 0.8474, 0.1621, 0.6049], ["O", 0.5626, 0.3606, 0.6555], ["O", 0.5201, 0.8582, 0.7842], ["O", 0.469, 0.884, 0.6642], ["O", 0.6862, 0.3655, 0.9659], ["O", 0.3171, 0.1374, 0.8191], ["Ba", 0.8718, 0.5409, 0.6517], ["Al", 0.2712, 0.0255, 0.9418], ["O", 0.3675, 0.81, 0.837], ["Al", 0.8798, 0.0439, 0.624], ["O", 0.7488, 0.4242, 0.6981], ["O", 0.8339, 0.6561, 0.9679], ["Al", 0.171, 0.2746, 0.9307], ["O", 0.5362, 0.3422, 0.8714], ["O", 0.323, 0.649, 0.9667], ["O", 0.46, 0.15, 0.7684], ["O", 0.3434, 0.397, 0.833], ["Al", 0.4259, 0.6062, 0.9436], ["O", 0.8305, 0.1994, 0.7028], ["Al", 0.0855, 0.7252, 0.7149], ["Ba", 0.1641, 0.6338, 0.9257], ["O", 0.605, 0.6075, 0.849], ["O", 0.5107, 0.4965, 0.6055], ["Al", 0.8478, 0.5028, 0.9483], ["Ba", 0.9164, 0.0329, 0.8723], ["Al", 0.1494, 0.3142, 0.6422], ["O", 0.3744, 0.9765, 0.9188], ["Ba", 0.8993, 0.2096, 0.7938], ["O", 0.6691, 0.8436, 0.6072], ["O", 0.8871, 0.8037, 0.8441], ["Al", 0.8961, 0.1755, 0.6715], ["O", 0.9626, 0.9671, 0.9661], ["O", 0.4594, 0.7544, 0.9204], ["Ba", 0.2157, 0.0775, 0.7417], ["O", 0.1693, 0.6906, 0.6533], ["O", 0.3475, 0.1839, 0.6073], ["O", 0.7521, 0.0286, 0.6513], ["O", 0.5949, 0.4561, 0.7493], ["O", 0.9833, 0.985, 0.606], ["Ba", 0.165, 0.9683, 0.6489], ["Ba", 0.3812, 0.0492, 0.8637], ["Al", 0.5026, 0.3328, 0.6219], ["O", 0.5021, 0.5227, 0.9645], ["O", 0.8271, 0.3752, 0.9209], ["O", 0.8515, 0.8676, 0.9209], ["Ba", 0.508, 0.3405, 0.9247], ["O", 0.0238, 0.7897, 0.6881], ["Al", 0.8466, 0.3638, 0.717], ["O", 0.2788, 0.8028, 0.7101], ["O", 0.6615, 0.8371, 0.9661], ["O", 0.0024, 0.2344, 0.916], ["O", 0.5154, 0.9914, 0.6079], ["O", 0.3169, 0.4559, 0.9198], ["Al", 0.2173, 0.407, 0.7619], ["Al", 0.5351, 0.918, 0.82], ["O", 0.1711, 0.3565, 0.7264], ["Al", 0.3077, 0.7462, 0.6773], ["Al", 0.1437, 0.4514, 0.6999], ["O", 0.994, 0.5063, 0.9666], ["Al", 0.565, 0.7318, 0.7722], ["O", 0.0183, 0.5216, 0.6062], ["Ba", 0.5716, 0.9677, 0.7169], ["O", 0.9412, 0.664, 0.9238], ["O", 0.1562, 0.3335, 0.6067], ["O", 0.676, 0.9024, 0.8365], ["O", 0.4791, 0.2097, 0.7136], ["Al", 0.5283, 0.5589, 0.7336], ["O", 0.1667, 0.8226, 0.6055], ["Ba", 0.8083, 0.5993, 0.8765], ["O", 0.7042, 0.0399, 0.9217], ["Ba", 0.82, 0.5896, 0.7773], ["O", 0.0463, 0.1729, 0.8294], ["O", 0.568, 0.0969, 0.8204], ["O", 0.496, 0.9842, 0.9658], ["Ba", 0.236, 0.7247, 0.7811], ["O", 0.3345, 0.6737, 0.6056], ["Al", 0.435, 0.5339, 0.6705], ["O", 0.5068, 0.4899, 0.6997], ["O", 0.1954, 0.2488, 0.7786], ["O", 0.6026, 0.3783, 0.8126], ["O", 0.8429, 0.1508, 0.9647], ["O", 0.0151, 0.1286, 0.6519], ["Al", 0.5662, 0.3616, 0.6913], ["O", 0.148, 0.8626, 0.9624], ["Al", 0.8049, 0.9666, 0.9455], ["Al", 0.8454, 0.2266, 0.9301], ["O", 0.1664, 0.3163, 0.9656], ["O", 0.3171, 0.37, 0.655], ["O", 0.2149, 0.133, 0.9214], ["O", 0.029, 0.52, 0.7126], ["O", 0.5737, 0.6762, 0.6517], ["Al", 0.4913, 0.1924, 0.8039], ["O", 0.3157, 0.588, 0.6864], ["O", 0.0659, 0.7693, 0.7496], ["O", 0.6246, 0.7507, 0.7373], ["O", 0.69, 0.7229, 0.7941], ["O", 0.7559, 0.3104, 0.7495], ["Al", 0.5775, 0.2843, 0.7454], ["O", 0.3579, 0.1632, 0.9665], ["O", 0.1044, 0.4567, 0.7797], ["O", 0.4023, 0.558, 0.761], ["O", 0.0477, 0.3614, 0.6674], ["Al", 0.7218, 0.7665, 0.8296], ["Al", 0.1808, 0.6733, 0.6181], ["Al", 0.2199, 0.2356, 0.8156], ["O", 0.8034, 0.6713, 0.6084], ["Al", 0.938, 0.8053, 0.9447], ["O", 0.6559, 0.3404, 0.6059], ["Al", 0.515, 0.4173, 0.8399], ["Al", 0.576, 0.922, 0.6346], ["Ba", 0.3831, 0.6107, 0.8647], ["Al", 0.5135, 0.9345, 0.9321], ["Al", 0.6425, 0.6695, 0.6199]]}, "definitions": "The barrier for holes is the channel's valence edge less the insulator's, and that for electrons is the insulator's conduction edge less the channel's. By our own rule, the glass's valence edge passes over one filled level for every 20 anions, which in oxides usually puts it 0.2 to 0.7 eV under the highest, and with nitrogen can put it further. Its conduction edge passes over up to as many empty levels that are spread over fewer than ten atoms.", "run_times": ["r²SCAN and HSE06 on the channel's crystal (8 atoms): 8 s on 16 vCPUs (Intel Xeon).", "melt, quench and vibrations of the glass with PET-MAD, 6 runs (113 atoms): 2,068 to 2,404 s each on 4 vCPUs (AMD EPYC).", "r²SCAN relaxation of the glass in the DFT code, 6 runs (113 atoms): 82 to 566 s each on 16 vCPUs (AMD EPYC, Intel Xeon).", "levels of the glass in the DFT code, once with HSE06 and twice with dielectric-dependent PBE0, 6 runs (113 atoms): 191 to 812 s each on 16 vCPUs (AMD EPYC, Intel Xeon).", "melt and quench of the insulator on the channel with PET-MAD, 10 runs (281 atoms): 620 to 1,746 s each on 16 vCPUs (AMD EPYC, Intel Xeon).", "r²SCAN relaxation of the stack in the DFT code, 10 runs (377 atoms): 196 to 502 s each on 16 vCPUs (Intel Xeon)."]}